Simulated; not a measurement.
{"formula": "LiCa2YSe4", "space_group": "P2/m", "property": "effective masses", "method": {"name": "r²SCAN without spin–orbit coupling or phonons, as the bare bands' conductivity masses, averaged over each edge's carriers at 300 K", "program": "The DFT code and BoltzTraP2 26.3.1", "known_error": "In our tests against HSE06 with spin–orbit coupling, r²SCAN's mean masses were 8% off for the electrons of 12 semiconductors and 13% off for the holes of nine, which were mostly too light."}, "notes": ["A carrier's mass is the harmonic mean over directions.", "The distance to the next band is the least at one k-point, among the states within 0.1 eV of the edge.", "The remaining notes are on the crystal's structure and ground state.", "The gap in r²SCAN is typically 20 to 30% too narrow, by our tests."], "values": {"electron_mass_mₑ": 0.44, "electron_masses_by_direction_mₑ": {"along b": 0.29, "along [101]": 0.32, "along [10−1]": 4.0}, "electron_density_of_states_mass_mₑ": 0.68, "effective_density_of_conduction_states_at_300_K_per_cm3": 1.4e+19, "conduction_bottom_at": "Γ", "distance_to_the_next_conduction_band_eV": 1.77, "hole_mass_mₑ": 0.93, "hole_masses_by_direction_mₑ": {"along [101]": 0.86, "along b": 0.92, "along [10−1]": 1.0}, "hole_density_of_states_mass_mₑ": 1.5, "effective_density_of_valence_states_at_300_K_per_cm3": 4.7e+19, "valence_top_at": "Γ", "distance_to_the_next_valence_band_eV": 0.0}, "structure": {"cell": {"a": 7.086, "b": 4.14, "c": 7.104, "beta": 108.75}, "sites": [["Li", "1a", 0, 0, 0], ["Ca", "1f", 0, 0.5, 0.5], ["Ca", "1g", 0.5, 0, 0.5], ["Y", "1e", 0.5, 0.5, 0], ["Se", "2m", 0.252, 0, 0.7612], ["Se", "2n", 0.2511, 0.5, 0.2429]], "relaxed_in": "r²SCAN", "starting_structure": "a calculated one from the Alexandria database"}, "ground_state": {"method": "r²SCAN", "program": "dft", "energy_above_hull_meV_per_atom": 30, "magnetic_order": "none"}, "notes_on_the_results": {"notes": ["Two bands meet at the valence top, to within 5 meV."]}, "run_times": {"this_property": ["r²SCAN single point with band energies, 2 runs (8 atoms, 54 k-points): 16 s (bands at 24 k-points) and 26 s (bands at 78 k-points) on 4 vCPUs (Intel Xeon).", "r²SCAN single point with band energies, 4 runs (8 atoms, 54 k-points): from 11 s (bands at 271 k-points) to 15 s (bands at 320 k-points) on 16 vCPUs (Intel Xeon), summing to 50 s.", "BoltzTraP2, band interpolation and Boltzmann transport (8 atoms, 5 bands, 598 irreducible k-points): 20 s on 4 vCPUs (AMD EPYC).", "Together these used 17 vCPU-minutes."]}}